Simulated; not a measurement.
{"formula": "MgZnS2", "space_group": "P3m1", "property": "Pockels effect", "method": {"name": "r²SCAN perturbation theory for χ⁽²⁾, the Raman tensors, the Born charges and the vibrations at Γ, in a clamped cell at 0 K and at low optical frequency", "program": "The DFT code, with our own scripts for combining those by Veithen, Gonze and Ghosez's formula", "known_error": "In our tests on ten bulk crystals with gaps over 1.5 eV in r²SCAN, a main entry was typically 16% from the measured one and 0.6 to 1.3 times it, but three or four times off against films of AlN and GaN, and other entries were rougher."}, "notes": ["r is in Voigt's notation, with x along a and z along c. Symmetry gives the entries that aren't listed, and all change sign in the inverted crystal.", "Each largest value is over all polarisations of the light and directions of the field. The field's sense, which isn't given, is the one that makes r positive, and its parts' signs follow that.", "A field E changes the refractive index n by −n³rE/2.", "The remaining notes are on the crystal's structure and ground state.", "The gap in r²SCAN is typically 20 to 30% too narrow, by our tests."], "values": {"largest_r_pm_per_V": 1.51, "largest_n3r_pm_per_V": 14.7, "largest_n3r_over_the_permittivity_along_the_field_pm_per_V": 1.94, "of_the_largest_r": {"light_polarised": "at θ = 81° from z and φ = 30° from x", "field": "at θ = 76° from z and φ = 30° from x", "electrons_part_pm_per_V": 1.04, "ions_part_pm_per_V": 0.46, "clamped_permittivity_along_the_field": 7.58, "vibrations_that_give_most": [{"frequency_cm-1": 247, "part_pm_per_V": 0.28, "kinetic_energy": "72% on S and 28% on Zn"}, {"frequency_cm-1": 366, "part_pm_per_V": 0.13, "kinetic_energy": "56% on Mg and 44% on S"}]}, "r_pm_per_V": {"r22": 1.42, "r13": -0.37, "r51": -0.25, "r33": 0.15}, "electrons_parts_pm_per_V": {"r22": 0.9, "r13": -0.37, "r51": -0.37, "r33": 0.45}, "ions_parts_pm_per_V": {"r22": 0.53, "r13": 0.0, "r51": 0.13, "r33": -0.3}, "refractive_indices_for_light_polarised": {"across c": 2.137, "along c": 2.121}}, "structure": {"cell": {"a": 3.91, "c": 6.384}, "sites": [["Mg", "1a", 0, 0, 0], ["Zn", "1b", "1/3", "2/3", 0.498], ["S", "1a", 0, 0, 0.6145], ["S", "1b", "1/3", "2/3", 0.132]], "relaxed_in": "r²SCAN", "starting_structure": "a calculated one from the Open Quantum Materials Database"}, "ground_state": {"method": "r²SCAN", "program": "dft", "energy_above_hull_meV_per_atom": 32, "magnetic_order": "none"}, "notes_on_the_results": {"notes": ["The electrons' response keeps r²SCAN's own gap, which is about 3.0 eV on its k-mesh, though a mesh can miss the band edges. The cell is clamped, as above its acoustic resonances, so the part that a piezoelectric strain adds is left out.", "The product n³r is largest for about the same light and field as r.", "The ratio of n³r to the clamped permittivity along the field is largest for about the same light and field as r."]}, "run_times": {"this_property": ["r²SCAN DFPT Raman tensors and χ⁽²⁾ with their ground state (4 atoms, 48 k-points, 486-point k-mesh for the density and further k-points of its own for the field's response): 33 s on 16 vCPUs (Intel Xeon).", "r²SCAN DFPT Γ-point phonons, permittivity and Born charges with their ground state (4 atoms, 144 k-points, further k-points of its own for the field's response): 35 s on 4 vCPUs (Intel Xeon).", "Together these used 11 vCPU-minutes."]}}